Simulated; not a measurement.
{"formula": "PdCuP", "space_group": "F-43m", "property": "plasma frequency and Fermi velocity", "method": {"name": "r²SCAN", "program": "The DFT code and BoltzTraP2 26.3.1", "known_error": "In our tests on 28 metals, its plasma frequencies missed the measured ones by 13% in the median and were mostly too high, most of all in the magnets Fe and FeSn, at 1.7 and 2.6 times the measured."}, "notes": ["BoltzTraP2 interpolated the bands from 165 irreducible k-points. The sums over the Fermi surface are at 300 K, without spin–orbit coupling. The plasma frequency is Drude's, unscreened. All electrons are taken to have one mean free path λ, which isn't calculated. Correlations that make electrons heavier are left out."], "values": {"plasma_frequency_eV": 7.59, "rms_fermi_velocity_1e5_m_per_s": 8.15, "resistivity_times_mean_free_path_1e-16_ohm_m2": 7.0}, "structure": {"cell": {"a": 5.583}, "sites": [["Pd", "4a", 0, 0, 0], ["Cu", "4b", 0.5, 0.5, 0.5], ["P", "4c", 0.25, 0.25, 0.25]], "relaxed_in": "r²SCAN", "starting_structure": "a calculated one from the Alexandria database"}, "ground_state": {"method": "r²SCAN", "program": "dft", "energy_above_hull_meV_per_atom": 101, "magnetic_order": "none"}, "notes_on_the_results": {"notes": ["On their own k-mesh, these sums have 0.48 states per eV and atom at the Fermi level."]}, "run_times": {"this_property": ["r²SCAN single point with band energies, 3 runs (3 atoms, 1,024 k-points): from 6 s (bands at 72 k-points) to 13 s (bands at 165 k-points) on 4 vCPUs, summing to 28 s.", "BoltzTraP2, band interpolation and Boltzmann transport, 2 runs (3 atoms, 3 bands): 6 s (72 irreducible k-points) and 7 s (165 irreducible k-points) on 4 vCPUs (AMD EPYC).", "Together these used 2.7 vCPU-minutes."]}}